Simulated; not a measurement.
{"formula": "Ni5Zn2AlB2", "space_group": "P4/mbm", "property": "electric field gradients and quadrupole couplings", "method": {"name": "r²SCAN", "program": "our DFT code", "known_error": "In our tests on 74 crystals, 83 quadrupole couplings of various elements lay typically 10% from the measured ones, and within 25% four times in five, though small ones can be far off."}, "notes": ["The gradients are for atoms at rest. Vzz is the tensor's principal value of largest size. A coupling is the size of eQVzz/h, for the isotope's tabulated quadrupole moment Q (Stone, IAEA, INDC(NDS)-0833, 2021). A site's number counts its element's sites in the structure's order."], "caution": "Some of these results are doubtful; see the notes after them.", "structure": {"cell": {"a": 8.636, "c": 2.794}, "sites": [["Ni", "2c", 0, 0.5, 0.5], ["Ni", "8j", 0.0666, 0.2217, 0.5], ["Zn", "4g", 0.1794, 0.6794, 0], ["Al", "2a", 0, 0, 0], ["B", "4g", 0.3771, 0.8771, 0]], "relaxed_in": "r²SCAN", "starting_structure": "a calculated one from the Alexandria database"}, "values": {"sites": {"Ni1": {"Vzz_1e21_V_per_m2": 4.13, "asymmetry": 0.62, "isotope": "61Ni", "quadrupole_coupling_size_MHz": 16.2, "highest_NQR_line_MHz": 8.59}, "Ni2": {"Vzz_1e21_V_per_m2": 2.47, "asymmetry": 0.37, "isotope": "61Ni", "quadrupole_coupling_size_MHz": 9.67, "highest_NQR_line_MHz": 4.94}, "Zn": {"Vzz_1e21_V_per_m2": -0.72, "asymmetry": 0.76, "isotope": "67Zn", "quadrupole_coupling_size_MHz": 2.12, "highest_NQR_line_MHz": 0.584}, "Al": {"Vzz_1e21_V_per_m2": 0.07, "asymmetry": 0.0, "Vzz_axis": "along c", "isotope": "27Al", "quadrupole_coupling_size_MHz": 0.257, "highest_NQR_line_MHz": 0.077}, "B": {"Vzz_1e21_V_per_m2": -0.64, "asymmetry": 0.59, "isotope": "11B", "quadrupole_coupling_size_MHz": 0.627, "highest_NQR_line_MHz": 0.332}}}, "ground_state": {"method": "r²SCAN", "program": "our DFT code", "energy_above_hull_meV_per_atom": 72, "magnetic_order": "none"}, "notes_on_the_results": {"notes": ["By Löwdin's projections, Al's p orbital along the axis of Vzz holds 0.83 electrons, and the two across it 0.98 each on average. These counts move charge from anions to cations, so they compare only between sites with like neighbours, and to about 0.03 electron. In our tests an imbalance of under 0.2 electron followed the gradient poorly.", "The gradient at Ni1 and Ni2 is less sure than the known error says. In our repeats of gradients over 0.3 × 10²¹ V/m² that passed our other checks, our DFT code's and VASP's sizes differed by over a quarter at 17 of 48 sites of Ni and 12 of 44 of Ir, against 4% of all others.", "At Ni1, Ni2, Zn and B, a coarser mesh of k-points may change the gradient by up to a quarter, or by 0.04 × 10²¹ V/m² where it is small."]}, "run_times": {"this_property": ["Our DFT code, r²SCAN single point with electric field gradients (20 atoms, 936 k-points): 41 s on 16 vCPUs (Intel Xeon).", "Our DFT code, r²SCAN single point with electric field gradients (20 atoms, 384 k-points): 87 s on 4 vCPUs (Intel Xeon).", "Our DFT code, r²SCAN single point (20 atoms, 384 k-points): 2.1 min on 4 vCPUs (Intel Xeon).", "Together these used 25 vCPU-minutes."]}}